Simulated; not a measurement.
{"formula": "RbScHBP2O9", "space_group": "P-1", "property": "orbital make-up of the electronic states", "method": {"name": "r²SCAN, with Löwdin's projections of the states", "program": "our DFT code", "known_error": "In our tests on 61 crystals, our DFT code and VASP agreed within 0.05 eV on a centre and 1 point on a share nine times in ten, but another choice of orbitals often changes a share by 10 to 60% of itself, and typically moves a centre by 0.1 eV, or by 0.3 for an early metal's d and 0.7 for a metal's p."}, "notes": ["Our DFT code projects the states on free atoms' orbitals, made orthogonal by Löwdin's method, and our own script averages over energy, so counts and shares are approximate.", "A shell's centre is the mean energy of the middle 80% of its filled states, over all its element's atoms, and its marks are the means around their 10% and 90% points. Its count includes its share of the bonds, so a formally empty shell has one too.", "What a shell has below the lowest energy that is counted, as in the 2s bands of N, O and F, is left out, so its count can be short.", "Energies are from the valence-band top, and states are counted down to −12 eV, or −17 for Rb 4p. A shell may have gaps between its marks, so its centre is a mean and needn't be a level. Weight in a distant band can pull a mark far out, and the centre too.", "The shares of the highest filled and the lowest empty state are means over any states that are degenerate with them. Those within 0.3 eV can differ, since a flatter band nearby can outweigh that state.", "The rest of the states lies in shells that aren't named, such as most elements' outer s, or in no orbital, as between the atoms. Most metals' empty p shells aren't projected on, so their neighbours' counts and shares take in part of that weight.", "The d shell of Sc is wide enough to take in part of the neighbours' states, so its weight in the filled states can be too high.", "These states are calculated without spin–orbit coupling, which would split Rb 4p.", "The remaining notes are on the crystal's structure and ground state.", "The gap in r²SCAN is typically 20 to 30% too narrow, by our tests."], "structure": {"cell": {"a": 5.34, "b": 8.437, "c": 8.39, "alpha": 87.62, "beta": 80.13, "gamma": 86.71}, "sites": [["Rb", "2i", 0.2231, 0.324, 0.1215], ["Sc", "2i", 0.2178, 0.8072, 0.2005], ["H", "2i", 0.0928, 0.8713, 0.5213], ["B", "2i", 0.3862, 0.7248, 0.5633], ["P", "2i", 0.2883, 0.9403, 0.8049], ["P", "2i", 0.3103, 0.4187, 0.6969], ["O", "2i", 0.042, 0.9987, 0.7445], ["O", "2i", 0.0664, 0.3556, 0.7912], ["O", "2i", 0.2151, 0.799, 0.4589], ["O", "2i", 0.2241, 0.8289, 0.954], ["O", "2i", 0.2486, 0.5982, 0.6649], ["O", "2i", 0.3777, 0.338, 0.531], ["O", "2i", 0.4488, 0.0733, 0.8381], ["O", "2i", 0.458, 0.8415, 0.6686], ["O", "2i", 0.468, 0.6029, 0.2101]], "relaxed_in": "r²SCAN", "starting_structure": "a measured one from the Crystallography Open Database"}, "values": {"filled_shells": {"Rb 4p": {"electrons_per_atom": 6.0, "centre_eV": -8.1, "lower_mark_eV": -8.2, "upper_mark_eV": -7.6}, "Sc 3d": {"electrons_per_atom": 1.1, "centre_eV": -3.23, "lower_mark_eV": -6.2, "upper_mark_eV": -0.8}, "H 1s": {"electrons_per_atom": 0.3, "centre_eV": -6.45, "lower_mark_eV": -7.9, "upper_mark_eV": -3.4}, "B 2p": {"electrons_per_atom": 1.1, "centre_eV": -6.49, "lower_mark_eV": -8.7, "upper_mark_eV": -3.3}, "P 3p": {"electrons_per_atom": 1.1, "centre_eV": -5.07, "lower_mark_eV": -7.9, "upper_mark_eV": -2.4}, "O 2p": {"electrons_per_atom": 5.0, "centre_eV": -2.79, "lower_mark_eV": -6.9, "upper_mark_eV": -0.5}}, "shares_within_0.3_eV_of_the_valence_band_top_percent": {"O 2p": 98, "Sc 3d": 1, "the rest": 1}, "shares_within_0.3_eV_of_the_conduction_band_bottom_percent": {"Sc 3d": 88, "O 2p": 6, "P 3p": 2, "the rest": 3}, "shares_of_the_highest_filled_state_percent": {"O 2p": 99, "the rest": 1}, "shares_of_the_lowest_empty_state_percent": {"Sc 3d": 89, "O 2p": 4, "P 3p": 2, "H 1s": 1, "the rest": 3}}, "ground_state": {"method": "r²SCAN", "program": "our DFT code", "energy_above_hull_meV_per_atom": 0, "magnetic_order": "none"}, "notes_on_the_results": {"notes": ["The highest energy at which Rb 4p holds most of the states is −8.00 eV, with no empty range between that and the next filled states."]}, "run_times": {"this_property": ["Our DFT code, r²SCAN single point with density of states (30 atoms, 45 k-points, 539-point k-mesh for the density of states): 80 s on 16 vCPUs (AMD EPYC)."]}}